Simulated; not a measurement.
{"property": "formation energy and charge levels of a defect in a 2D semiconductor or insulator", "host": "monolayer PtS₂ (1T)", "formula": "PtS2", "defect": "an adatom of Se", "symbol": "Se_ad", "series": ["Adatoms on monolayer PtS₂, with what is put in changing", "Monolayers with Se as an adatom, with the host changing"], "method": "Plane-wave PAW DFT in our DFT code, on a free-standing monolayer that repeats only in its plane, with no symmetry and no vibrations. r²SCAN+rVV10 made 90 rough relaxations in a cell of 36 sites at one k-point, from different sites, remade bonds, random moves and net spins, and from the lowest neutral shapes among 120 relaxations in a learned potential. The search had no starts from the learned potential PET-MAD. In 3,051 other cases its starts gave a neutral form over 0.1 eV (4% of a typical gap) below the other first starts' in 1.0%, and such a form of another defect in 2.4%. That test covered only neutral states. r²SCAN+rVV10 relaxed the lowest few at each charge in the main cell of 75 sites at Γ, and HSE06, which has no dispersion here, relaxed the lowest few of those, and each charge's shape at the next. r²SCAN+rVV10 also tried HSE06's lowest. rev-vdW-DF2 relaxed only r²SCAN+rVV10's lowest, or failing that HSE06's. Each of these three functionals has its own lattice, which is held. Forces were brought under 0.025 eV/Å. The charges from −2 to +2 were tried. The screened hybrid is a single point on HSE06's structure. It is r²SCAN with a share of exact exchange that follows the sheet's calculated screening, from 7% at short range to 100% at long range. Spin–orbit coupling is only in the values that name it, which are single points with any moment along the normal. Each listed charge's lowest state in the main cell was tested by our DFT code's search for lower electronic states. A charged cell is corrected to a lone defect by our own form of the dielectric-slab correction (after Komsa and others, Phys. Rev. X 4, 031044), with r²SCAN+rVV10's static polarisabilities and the far atoms' potentials.", "lab_check_and_known_error": "This kind missed its lab check for levels, sites and ionisation energies, and passed it for the type of doping. The levels were measured by tunnelling in Mo and W dichalcogenides on substrates, while these sheets are free, and are themselves uncertain by 0.1 to 0.35 eV. With spin–orbit shifts added, HSE06's one-electron levels missed 21 measured depths by 0.30 eV on average (14% of the gap, against a mark of 10%), mostly by being shallower, and ordered 87% of clearly different pairs rightly. Its charge transition levels missed 12 by 0.29 eV (15%), the screened hybrid's by 0.27 (14%), and both ordered only 55% rightly. HSE06 had the measured type of doping in 24 of 26 cases, and the site, shape or spin in 10 of 14, some of them measured on thicker crystals, and two hosts' ionisation energies missed by 3% on average. Before doubtful measurements were set aside those were 25 of 29, 10 of 15 and, for three hosts, 6%. No formation energy was checked against a measurement. In r²SCAN+rVV10, and mostly in Mo and W dichalcogenides, a cell about twice as large moved formation energies and levels by 0.02 eV on average (under 1% of the mean energy or gap), though a shallow carrier's can move by 0.2. In that functional VASP repeated 49 formation energies to 0.02 eV on average (0.7% of their mean size), and 99 levels to under 0.01 eV (0.3% of the gap). In 59 cases from across this kind, a search with three times the starts found an HSE06 state that was over 0.1 eV lower (4% of a typical gap) at 10 of 195 charges, by up to 0.85 eV, though at none in a Mo or W dichalcogenide.", "definitions": "A defect counts as named while its guests stay near their sites and no other atom leaves its own by most of a bond. Other defects of the same atoms, such as swaps, weren't searched in full. Charge transition levels are thermodynamic, between the lowest shapes and spins found at each charge, and include the weakly screened energy of charging a sheet in vacuum. Of the band gaps, only the screened hybrid's and G₀W₀'s have that energy too, so a level just beyond another method's edge (a negative depth) can be inside a free sheet's gap. The screened hybrid's depths can be a few tenths of an eV too large, as its gap is mostly wider than G₀W₀'s and lacks spin–orbit coupling. A substrate or a dielectric would narrow the gap, and make donors and acceptors shallower. A carrier spreads over the cell if its mean weight on the outer half of the atoms is over 60% of that on all. A charge that is only such a carrier isn't counted, and a method that doesn't hold a charge has no value for its levels. A defect that is positive at mid-gap acts as a donor, and one that is negative as an acceptor, while a neutral one may still be a deep trap. There two charges are given where a level lies within 0.1 eV, and a neutral defect's spread carrier counts as given up. The screening length is 2π times the in-plane polarisability. One-electron levels are Kohn–Sham eigenvalues above that method's valence band, aligned by the far atoms with no charge correction. They're among the ten bands on either side of the last filled one, less those that spread over the cell. Without spin or spin–orbit coupling each holds two electrons. HSE06's solid reservoirs have r²SCAN+rVV10's cells, which are scaled to its own minimum unless they hold layers, chains or molecules. In a limit that is rich in one of the host's elements, the monolayer sets the other's, and no further compound is considered. A method in which the monolayer is unstable against its elements has no such limits. Heights count from the bent sheet, and nearest atoms are in Å from the defect's middle, with z along the normal. Moments are Hirshfeld's. A small v is a vacancy.", "notes": ["HSE06 suits metals poorly, so its formation energies that rest on metallic Pt are less sure, though the levels don't rest on that. In HSE06, r²SCAN+rVV10 and rev-vdW-DF2 that metal has a cohesion of about 4.9, 6.1 and 5.9 eV an atom.", "In HSE06 the level to the charge +2 lies well inside the valence band, and isn't listed.", "In r²SCAN+rVV10 the level to the charge -2 lies well inside the conduction band, and isn't listed.", "In the screened hybrid the charge -1 is stable over less than 0.15 eV, which is within the method's error."], "host_values": {"lattice_constants_Å": {"HSE06": [3.525], "r²SCAN+rVV10": [3.524], "rev-vdW-DF2": [3.551]}, "bonds_in_HSE06_Å": {"Pt–S": [2.38]}, "band_gap_eV": {"HSE06": 2.69, "screened hybrid": 3.16, "r²SCAN+rVV10": 2.06, "rev-vdW-DF2": 1.76, "r²SCAN+rVV10 with spin–orbit coupling": 2.02, "G₀W₀ from r²SCAN, on HSE06's structure": 3.03}, "valence_band_from_the_vacuum_eV": {"HSE06": -7.02, "screened hybrid": -7.26, "r²SCAN+rVV10": -6.68, "rev-vdW-DF2": -6.56, "r²SCAN+rVV10 with spin–orbit coupling": -6.6}, "static_screening_length_in_r²SCAN+rVV10_Å": 37.1, "carriers_trapped_by_the_perfect_sheet": {"about": "In the same cells and methods, the sheet with no defect was searched for a pair of holes or of electrons that traps itself, from joined atoms and broken bonds, and in HSE06 for a single carrier, from a few distortions. A positive depth means that they are lower trapped than in the band, and a negative one that the state is metastable. No barrier to trapping was calculated, and none of this was checked against a measurement.", "states": [{"carriers": "an electron", "structure_in_HSE06": "No bond is made or broken. The largest moment is 0.37 μB, on Pt.", "transition": "(0/-1)", "below_the_conduction_band_eV": {"HSE06": -0.29, "screened hybrid": 0.0}}, {"carriers": "a hole", "structure_in_HSE06": "No bond is made or broken. The largest moment is 0.27 μB, on S.", "transition": "(+1/0)", "above_the_valence_band_eV": {"HSE06": -0.38}}]}, "formation_energy_eV_per_formula_unit": {"HSE06": -1.43, "r²SCAN+rVV10": -1.1, "rev-vdW-DF2": -0.99}}, "formation_energy_when_neutral_eV": {"from solid Se (P3_121)": {"HSE06": 0.91, "r²SCAN+rVV10": 0.81, "rev-vdW-DF2": 0.82}}, "energy_released_as_the_free_neutral_atom_joins_the_sheet_eV": {"HSE06": 1.46, "r²SCAN+rVV10": 1.89, "rev-vdW-DF2": 2.0}, "charge_with_the_Fermi_level_at_mid_gap": {"HSE06": "0", "screened hybrid": "0", "r²SCAN+rVV10": "0", "rev-vdW-DF2": "0"}, "charges_stable_within_the_gap": {"HSE06": [1, 0], "screened hybrid": [1, 0, -1]}, "charge_transition_levels": [{"transition": "(+1/0)", "from_the_vacuum_eV": {"HSE06": -6.77, "screened hybrid": -6.83, "r²SCAN+rVV10": -6.79, "rev-vdW-DF2": -6.74, "r²SCAN+rVV10 with spin–orbit coupling": -6.74}, "above_the_valence_band_eV": {"HSE06": 0.25, "screened hybrid": 0.44, "r²SCAN+rVV10": -0.11, "rev-vdW-DF2": -0.18, "r²SCAN+rVV10 with spin–orbit coupling": -0.14}, "below_the_conduction_band_eV": {"HSE06": 2.44, "screened hybrid": 2.72, "r²SCAN+rVV10": 2.17, "rev-vdW-DF2": 1.94, "r²SCAN+rVV10 with spin–orbit coupling": 2.15}}, {"transition": "(0/-1)", "from_the_vacuum_eV": {"HSE06": -4.18, "screened hybrid": -4.28, "r²SCAN+rVV10": -4.32, "rev-vdW-DF2": -4.45, "r²SCAN+rVV10 with spin–orbit coupling": -4.29}, "above_the_valence_band_eV": {"HSE06": 2.83, "screened hybrid": 2.99, "r²SCAN+rVV10": 2.36, "rev-vdW-DF2": 2.11, "r²SCAN+rVV10 with spin–orbit coupling": 2.31}, "below_the_conduction_band_eV": {"HSE06": -0.15, "screened hybrid": 0.17, "r²SCAN+rVV10": -0.3, "rev-vdW-DF2": -0.35, "r²SCAN+rVV10 with spin–orbit coupling": -0.29}, "notes_on_the_results": {"caution": ["In HSE06 and the screened hybrid the perfect sheet's own level for trapped electrons is deeper than this one or within 0.2 eV of it, so in this step the defect holds them little better, if at all."]}}], "agreement_of_the_methods": "HSE06, r²SCAN+rVV10 and rev-vdW-DF2 agree on the sign of the formation energy from the elements, and span 0.10 eV, or 11% of the largest. HSE06, screened hybrid, r²SCAN+rVV10 and rev-vdW-DF2 agree on its charge at mid-gap. From the vacuum, the 4 functionals' (+1/0) levels span 0.09 eV, or 3% of HSE06's gap. From the vacuum, the 4 functionals' (0/-1) levels span 0.27 eV, or 10% of HSE06's gap.", "states": [{"charge": 1, "method": "HSE06", "net_spin_μB": 1, "structure": "One Se lies 2.10 Å beyond the sheet's outer plane of atoms, in line with a site of S along the normal, with 1 S at 2.13 Å.", "largest_moments_μB": ["Se 0.76", "S 0.07"], "Bader_charges_e": ["Se +0.29"], "one_electron_levels_in_the_gap_eV": {"HSE06": ["2.35: up, empty, 52% on S, 39% on Pt, 9% on Se", "0.82: down, empty, 64% on Se, 26% on S, 11% on Pt", "2.41: down, empty, 54% on S, 39% on Pt, 7% on Se"], "r²SCAN+rVV10 with spin–orbit coupling": ["0.19: empty", "1.71: empty", "1.76: empty", "1.97: empty"]}, "charge_correction_eV": 0.9, "nearest_atoms": ["Se 0.00 0.00 3.36", "S -0.12 -0.07 1.24", "Pt 1.71 0.99 0.06", "Pt -0.07 -2.12 0.06", "Pt -1.87 1.00 0.06"], "next_states_found": [{"higher_by_eV": {"HSE06": 0.28}, "net_spin_μB": 1, "structure": "One S lies 0.48 Å outwards and 0.88 Å sideways from a site of S, with 1 Se at 2.14 Å and 2 Pt at 2.40 Å. From it, that site's other neighbours are 1 Pt at 3.46 Å. One Se lies 1.10 Å outwards and 1.16 Å sideways from a site of S, with 1 S at 2.14 Å and 1 Pt at 2.43 Å. The sheet bends by 0.2 Å across the cell."}]}, {"charge": 0, "method": "HSE06", "net_spin_μB": 0, "structure": "One Se lies 2.03 Å beyond the sheet's outer plane of atoms, in line with a site of S along the normal, with 1 S at 2.08 Å.", "Bader_charges_e": ["Se -0.03"], "one_electron_levels_in_the_gap_eV": {"HSE06": ["0.54 (×2): filled, 59% on Se, 29% on S, 12% on Pt", "2.64: empty, 55% on S, 41% on Pt"], "r²SCAN+rVV10 with spin–orbit coupling": ["0.24 (×2): filled", "0.45 (×2): filled", "1.94 (×2): empty"]}, "nearest_atoms": ["Se 0.00 0.00 3.27", "S 0.01 0.00 1.18", "Pt -1.77 1.02 0.01", "Pt 0.01 -2.06 0.01", "Pt 1.79 1.02 0.01"], "next_states_found": [{"higher_by_eV": {"HSE06": 0.03}, "net_spin_μB": 0, "structure": "One Se lies 1.15 Å beyond the sheet's outer plane of atoms, bridging two atoms, with 1 S at 2.13 Å and 1 Pt at 2.44 Å. Of the host's atoms, these have drawn apart: Pt–S from 2.38 to 3.39 Å. The sheet bends by 0.2 Å across the cell."}]}, {"charge": -1, "method": "HSE06", "net_spin_μB": 1, "structure": "One Se lies 2.11 Å beyond the sheet's outer plane of atoms, in line with a site of S along the normal, with 1 S at 2.10 Å.", "largest_moments_μB": ["Pt 0.17", "Pt 0.16", "Pt 0.15", "S 0.09", "S 0.08", "S 0.08"], "Bader_charges_e": ["Se -0.14"], "one_electron_levels_in_the_gap_eV": {"HSE06": ["0.67 (×2): up, filled, 56% on Se, 31% on S, 13% on Pt", "2.17: up, filled, 54% on S, 40% on Pt, 6% on Se", "0.01 (×2): down, filled, 74% on S, 25% on Pt", "0.68 (×2): down, filled, 58% on Se, 30% on S, 12% on Pt"], "r²SCAN+rVV10 with spin–orbit coupling": ["0.04 (×2): filled", "0.38 (×2): filled", "0.57: filled", "0.60: filled", "1.85: filled"]}, "charge_correction_eV": 0.86, "nearest_atoms": ["Se 0.00 0.00 3.37", "S -0.02 0.00 1.27", "Pt 1.79 1.04 0.04", "Pt -0.02 -2.08 0.04", "Pt -1.83 1.05 0.04"], "next_states_found": [{"higher_by_eV": {"HSE06": 0.05}, "net_spin_μB": 1, "structure": "One S lies 0.36 Å outwards and 0.90 Å sideways from a site of S, with 1 Se at 2.13 Å and 2 Pt at 2.32 and 2.34 Å. From it, that site's other neighbours are 1 Pt at 3.39 Å. One Se lies 1.13 Å outwards and 1.08 Å sideways from a site of S, with 1 S at 2.13 Å and 1 Pt at 2.44 Å. The sheet bends by 0.2 Å across the cell."}]}], "lowest_neutral_shapes_of_the_search": [{"method": "r²SCAN+rVV10, roughly, in the small cell", "above_the_lowest_eV": 0.0, "net_spin_μB": 0, "structure": "One Se lies 2.04 Å beyond the sheet's outer plane of atoms, in line with a site of S along the normal, with 1 S at 2.08 Å."}, {"method": "r²SCAN+rVV10, roughly, in the small cell", "above_the_lowest_eV": 0.21, "net_spin_μB": 0, "structure": "One Se lies 1.17 Å beyond the sheet's outer plane of atoms, with 1 S at 2.13 Å and 1 Pt at 2.45 Å. Of the host's atoms, these have drawn apart: Pt–S from 2.39 to 3.37 Å."}, {"method": "r²SCAN+rVV10, roughly, in the small cell", "above_the_lowest_eV": 0.31, "net_spin_μB": 0, "structure": "One S lies 1.07 Å outwards and 1.20 Å sideways from a site of S, with 1 Se at 2.12 Å and 1 Pt at 2.34 Å. From it, that site's other neighbours are 2 Pt at 3.69 and 3.71 Å. One Se lies 0.52 Å outwards and 0.84 Å sideways from a site of S, with 1 S at 2.12 Å and 2 Pt at 2.47 Å. The sheet bends by 0.1 Å across the cell."}], "run_times": ["r²SCAN+rVV10 single point in our DFT code (36 atoms): 13 s on 4 vCPUs (AMD EPYC).", "r²SCAN+rVV10 rough relaxations of the search, up to eight in turn, in our DFT code, 15 runs (37 atoms): 71 to 1,399 s each on 4 vCPUs (AMD EPYC 9755).", "relaxations with a learned potential, and not DFT (37 atoms): 2 s on one shared H100.", "r²SCAN+rVV10 single point in our DFT code, 6 runs (75 to 76 atoms): 23 to 133 s each on 16 vCPUs (AMD EPYC, AMD EPYC 9755).", "r²SCAN+rVV10 relaxation in our DFT code, 16 runs (76 atoms): 69 to 427 s each on 16 vCPUs (AMD EPYC 9755, AMD EPYC 9845, Intel Xeon 6975P-C).", "HSE06 single point in our DFT code (75 atoms): 12 s on one H200.", "HSE06 relaxation in our DFT code, 12 runs (76 atoms): 10 to 35 s each on one H100.", "HSE06 search for a lower electronic state in our DFT code, 6 runs (76 atoms): 24 to 36 s each on one H100.", "r²SCAN+rVV10 search for a lower electronic state in our DFT code, 6 runs (76 atoms): 218 to 356 s each on 16 vCPUs (AMD EPYC 9755).", "screened hybrid single point in our DFT code (75 atoms): 20 s on one H200.", "screened hybrid single point with a search for a lower electronic state in our DFT code, 4 runs (76 atoms): 30 to 91 s each on one H100.", "rev-vdW-DF2 single point in our DFT code (75 atoms): 12 s on 16 vCPUs (AMD EPYC).", "rev-vdW-DF2 relaxation with a search for a lower electronic state in our DFT code, 4 runs (76 atoms): 68 to 193 s each on 16 vCPUs (AMD EPYC 9755).", "r²SCAN+rVV10 spin–orbit single point in our DFT code (75 atoms): 12 s on one H200.", "r²SCAN+rVV10 spin–orbit single point with a search for a lower electronic state in our DFT code, 4 runs (76 atoms): 14 to 30 s each on one H100."]}